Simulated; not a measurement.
{"material": "amorphous Zr₀.₈Sc₀.₂O₁.₉ on 4H-SiC", "family": "amorphous insulators on GaN and silicon carbide", "design": {"channel": "4H-SiC", "host": "Zr", "guest": "Sc", "share": 0.2, "nitrogen": 0}, "what": "one periodic stack of amorphous Zr₀.₈Sc₀.₂O₁.₉ and 4H-SiC(0001), with two interfaces", "formula": "Sc6Zr24C120H24O69Si120", "method": "Quenched from the melt with the learned potential PET-MAD, and partly relaxed in r²SCAN with the channel's inner planes held. The barriers use this stack's line-up, HSE06 edges for the channel, and dielectric-dependent PBE0 edges for the vibrating glass. The channel is two mirrored halves, whose backs are capped with hydrogen and face each other across a gap.", "check_against_measurements": {"summary": "Barriers for holes were compared with 18 photoemission values from three groups, mostly of simple oxides on GaN. A change of insulator within one group's values was 0.63 eV off, against 1.03 eV for predicting no change, but among the metal oxides alone it was hardly better than predicting no change. Barriers for electrons failed the same check (1.6 eV off, no better than no change), and oxynitrides, the interface's own dipole and the other properties are unchecked.", "properties": {"barrier for holes": {"bar": "missed, with an error in a change of 0.63 eV, where 0.5 was allowed and predicting no change gives 1.03", "least_change_taken_as_resolved": "0.65 eV"}}, "failed": {"barrier for electrons": "an error in a change of 1.63 eV, against a bar of 0.50 and 1.60 for predicting no change"}}, "known_limit": "Against 12 measured cases on GaN and SiC, ten of this method's conduction edges were within about 0.8 eV, as often high as low. MgO's was about 3 eV too low, and that of an oxide of Al and Ti 1.5 eV too high. So a change in the barrier for electrons between insulators was no better than predicting none.", "caveats": ["By our own rule, a cell is partly crystallised if its cations' strongest Bragg peak is over half a perfect crystal's. Glassy ones have 0.15 to 0.4 of it, and some lie between.", "The hybrid's gaps of these glasses can miss those of real films by about 2 eV either way. Silica's is 9.9 eV against a measured 8.9 (Afanas'ev and Stesmans, 2000), and MgO's barriers on GaN are 2.3 eV for holes and 0.1 for electrons, against a measured 1.2 and 2.8 (Supardan and colleagues, 2019)."], "quench_ps": 13.8, "partly_crystallised": false, "strongest_bragg_peak_of_the_cations": 0.345, "barriers_ev": {"electrons": 0.362, "holes": 2.224}, "r2scan_gap_at_one_k_point_ev": 2.735, "largest_force_left_ev_angstrom": 0.083, "structure_from_learned_potential": {"lattice_angstrom": [[9.228, 5.328, 0.0], [-9.228, 5.328, 0.0], [0.0, 0.0, 43.424]], "sites_fractional": [["Si", 0.9979, 0.5024, 0.6324], ["Si", 0.1654, 0.8401, 0.6329], ["Si", 0.9991, 0.004, 0.6297], ["Si", 0.1661, 0.3369, 0.6309], ["Si", 0.3364, 0.6703, 0.6318], ["Si", 0.3329, 0.17, 0.6302], ["Si", 0.5029, 0.5051, 0.6308], ["Si", 0.6707, 0.838, 0.6318], ["Si", 0.5008, 0.0045, 0.6314], ["Si", 0.666, 0.3347, 0.6311], ["Si", 0.8336, 0.6712, 0.6314], ["Si", 0.8324, 0.1742, 0.6304], ["C", 0.1673, 0.6713, 0.6191], ["C", 0.3328, 0.0028, 0.6169], ["C", 0.1668, 0.1702, 0.6163], ["C", 0.3345, 0.503, 0.6167], ["C", 0.5024, 0.8367, 0.6172], ["C", 0.5001, 0.3365, 0.617], ["C", 0.6677, 0.6709, 0.6166], ["C", 0.8331, 0.0051, 0.6166], ["C", 0.6655, 0.1699, 0.616], ["C", 0.8325, 0.503, 0.6171], ["C", 0.9998, 0.8366, 0.6166], ["C", 0.0011, 0.3384, 0.6165], ["Si", 0.1667, 0.6676, 0.5741], ["Si", 0.333, 0.0001, 0.5734], ["Si", 0.1667, 0.1673, 0.5729], ["Si", 0.3336, 0.5007, 0.5732], ["Si", 0.5005, 0.8338, 0.5735], ["Si", 0.5001, 0.3338, 0.5731], ["Si", 0.6667, 0.6675, 0.5732], ["Si", 0.8328, 0.0006, 0.5731], ["Si", 0.6664, 0.1671, 0.573], ["Si", 0.8332, 0.5004, 0.5735], ["Si", 0.0, 0.8336, 0.5732], ["Si", 0.0002, 0.3344, 0.5732], ["C", 0.1667, 0.5, 0.5587], ["C", 0.3333, 0.8333, 0.5587], ["C", 0.1667, 1.0, 0.5587], ["C", 0.3333, 0.3333, 0.5587], ["C", 0.5, 0.6667, 0.5587], ["C", 0.5, 0.1667, 0.5587], ["C", 0.6667, 0.5, 0.5587], ["C", 0.8333, 0.8333, 0.5587], ["C", 0.6667, 1.0, 0.5587], ["C", 0.8333, 0.3333, 0.5587], ["C", 0.0, 0.6667, 0.5587], ["C", 0.0, 0.1667, 0.5587], ["Si", 0.1667, 0.5, 0.5151], ["Si", 0.3333, 0.8333, 0.5151], ["Si", 0.1667, 1.0, 0.5151], ["Si", 0.3333, 0.3333, 0.5151], ["Si", 0.5, 0.6667, 0.5151], ["Si", 0.5, 0.1667, 0.5151], ["Si", 0.6667, 0.5, 0.5151], ["Si", 0.8333, 0.8333, 0.5151], ["Si", 0.6667, 1.0, 0.5151], ["Si", 0.8333, 0.3333, 0.5151], ["Si", 0.0, 0.6667, 0.5151], ["Si", 0.0, 0.1667, 0.5151], ["C", 0.1667, 0.6667, 0.5006], ["C", 0.3333, 0.0, 0.5006], ["C", 0.1667, 0.1667, 0.5006], ["C", 0.3333, 0.5, 0.5006], ["C", 0.5, 0.8333, 0.5006], ["C", 0.5, 0.3333, 0.5006], ["C", 0.6667, 0.6667, 0.5006], ["C", 0.8333, 0.0, 0.5006], ["C", 0.6667, 0.1667, 0.5006], ["C", 0.8333, 0.5, 0.5006], ["C", 0.0, 0.8333, 0.5006], ["C", 0.0, 0.3333, 0.5006], ["Si", 0.1667, 0.6667, 0.4571], ["Si", 0.3333, 0.0, 0.4571], ["Si", 0.1667, 0.1667, 0.4571], ["Si", 0.3333, 0.5, 0.4571], ["Si", 0.5, 0.8333, 0.4571], ["Si", 0.5, 0.3333, 0.4571], ["Si", 0.6667, 0.6667, 0.4571], ["Si", 0.8333, 0.0, 0.4571], ["Si", 0.6667, 0.1667, 0.4571], ["Si", 0.8333, 0.5, 0.4571], ["Si", 0.0, 0.8333, 0.4571], ["Si", 0.0, 0.3333, 0.4571], ["C", 1.0, 0.5, 0.4428], ["C", 0.1667, 0.8333, 0.4428], ["C", 0.0, 0.0, 0.4428], ["C", 0.1667, 0.3333, 0.4428], ["C", 0.3333, 0.6667, 0.4428], ["C", 0.3333, 0.1667, 0.4428], ["C", 0.5, 0.5, 0.4428], ["C", 0.6667, 0.8333, 0.4428], ["C", 0.5, 1.0, 0.4428], ["C", 0.6667, 0.3333, 0.4428], ["C", 0.8333, 0.6667, 0.4428], ["C", 0.8333, 0.1667, 0.4428], ["Si", 1.0, 0.5, 0.3992], ["Si", 0.1667, 0.8333, 0.3992], ["Si", 0.0, 0.0, 0.3992], ["Si", 0.1667, 0.3333, 0.3992], ["Si", 0.3333, 0.6667, 0.3992], ["Si", 0.3333, 0.1667, 0.3992], ["Si", 0.5, 0.5, 0.3992], ["Si", 0.6667, 0.8333, 0.3992], ["Si", 0.5, 1.0, 0.3992], ["Si", 0.6667, 0.3333, 0.3992], ["Si", 0.8333, 0.6667, 0.3992], ["Si", 0.8333, 0.1667, 0.3992], ["C", 0.1667, 0.6667, 0.3846], ["C", 0.3333, 0.0, 0.3846], ["C", 0.1667, 0.1667, 0.3846], ["C", 0.3333, 0.5, 0.3846], ["C", 0.5, 0.8333, 0.3846], ["C", 0.5, 0.3333, 0.3846], ["C", 0.6667, 0.6667, 0.3846], ["C", 0.8333, 0.0, 0.3846], ["C", 0.6667, 0.1667, 0.3846], ["C", 0.8333, 0.5, 0.3846], ["C", 0.0, 0.8333, 0.3846], ["C", 0.0, 0.3333, 0.3846], ["H", 0.1667, 0.6667, 0.36], ["H", 0.3333, 0.0, 0.36], ["H", 0.1667, 0.1667, 0.36], ["H", 0.3333, 0.5, 0.36], ["H", 0.5, 0.8333, 0.36], ["H", 0.5, 0.3333, 0.36], ["H", 0.6667, 0.6667, 0.36], ["H", 0.8333, 0.0, 0.36], ["H", 0.6667, 0.1667, 0.36], ["H", 0.8333, 0.5, 0.36], ["H", 0.0, 0.8333, 0.36], ["H", 0.0, 0.3333, 0.36], ["Si", 0.0079, 0.5033, 0.0011], ["Si", 0.1694, 0.8336, 0.9997], ["Si", 0.0036, 0.9981, 0.0005], ["Si", 0.1648, 0.3297, 0.0004], ["Si", 0.3379, 0.6702, 0.0006], ["Si", 0.3299, 0.1676, 0.0019], ["Si", 0.4946, 0.4978, 0.9975], ["Si", 0.6785, 0.8471, 0.9954], ["Si", 0.5021, 0.0027, 1.0], ["Si", 0.6611, 0.3305, 0.0016], ["Si", 0.8334, 0.6669, 0.9982], ["Si", 0.8353, 0.1742, 0.9999], ["C", 0.1703, 0.6699, 0.015], ["C", 0.3334, 0.0006, 0.0147], ["C", 0.1646, 0.1647, 0.0159], ["C", 0.3323, 0.4995, 0.014], ["C", 0.5069, 0.8374, 0.0131], ["C", 0.4978, 0.3352, 0.0149], ["C", 0.6665, 0.6691, 0.0107], ["C", 0.84, 0.007, 0.0139], ["C", 0.6674, 0.1678, 0.015], ["C", 0.8348, 0.5007, 0.0132], ["C", 1.0, 0.8303, 0.0137], ["C", 0.0021, 0.3361, 0.0149], ["Si", 0.1674, 0.6674, 0.0582], ["Si", 0.3332, 0.9997, 0.0581], ["Si", 0.1658, 0.1661, 0.0586], ["Si", 0.3334, 0.4999, 0.0576], ["Si", 0.5021, 0.8342, 0.0572], ["Si", 0.4994, 0.334, 0.0581], ["Si", 0.6663, 0.6674, 0.0563], ["Si", 0.8343, 0.0012, 0.0575], ["Si", 0.6668, 0.1664, 0.0582], ["Si", 0.8337, 0.5006, 0.0576], ["Si", 0.9997, 0.8325, 0.0578], ["Si", 0.0004, 0.3336, 0.0582], ["C", 0.1667, 0.5, 0.0724], ["C", 0.3333, 0.8333, 0.0724], ["C", 0.1667, 1.0, 0.0724], ["C", 0.3333, 0.3333, 0.0724], ["C", 0.5, 0.6667, 0.0724], ["C", 0.5, 0.1667, 0.0724], ["C", 0.6667, 0.5, 0.0724], ["C", 0.8333, 0.8333, 0.0724], ["C", 0.6667, 1.0, 0.0724], ["C", 0.8333, 0.3333, 0.0724], ["C", 0.0, 0.6667, 0.0724], ["C", 0.0, 0.1667, 0.0724], ["Si", 0.1667, 0.5, 0.116], ["Si", 0.3333, 0.8333, 0.116], ["Si", 0.1667, 1.0, 0.116], ["Si", 0.3333, 0.3333, 0.116], ["Si", 0.5, 0.6667, 0.116], ["Si", 0.5, 0.1667, 0.116], ["Si", 0.6667, 0.5, 0.116], ["Si", 0.8333, 0.8333, 0.116], ["Si", 0.6667, 1.0, 0.116], ["Si", 0.8333, 0.3333, 0.116], ["Si", 0.0, 0.6667, 0.116], ["Si", 0.0, 0.1667, 0.116], ["C", 0.1667, 0.6667, 0.1305], ["C", 0.3333, 0.0, 0.1305], ["C", 0.1667, 0.1667, 0.1305], ["C", 0.3333, 0.5, 0.1305], ["C", 0.5, 0.8333, 0.1305], ["C", 0.5, 0.3333, 0.1305], ["C", 0.6667, 0.6667, 0.1305], ["C", 0.8333, 0.0, 0.1305], ["C", 0.6667, 0.1667, 0.1305], ["C", 0.8333, 0.5, 0.1305], ["C", 0.0, 0.8333, 0.1305], ["C", 0.0, 0.3333, 0.1305], ["Si", 0.1667, 0.6667, 0.174], ["Si", 0.3333, 0.0, 0.174], ["Si", 0.1667, 0.1667, 0.174], ["Si", 0.3333, 0.5, 0.174], ["Si", 0.5, 0.8333, 0.174], ["Si", 0.5, 0.3333, 0.174], ["Si", 0.6667, 0.6667, 0.174], ["Si", 0.8333, 0.0, 0.174], ["Si", 0.6667, 0.1667, 0.174], ["Si", 0.8333, 0.5, 0.174], ["Si", 0.0, 0.8333, 0.174], ["Si", 0.0, 0.3333, 0.174], ["C", 1.0, 0.5, 0.1883], ["C", 0.1667, 0.8333, 0.1883], ["C", 0.0, 0.0, 0.1883], ["C", 0.1667, 0.3333, 0.1883], ["C", 0.3333, 0.6667, 0.1883], ["C", 0.3333, 0.1667, 0.1883], ["C", 0.5, 0.5, 0.1883], ["C", 0.6667, 0.8333, 0.1883], ["C", 0.5, 1.0, 0.1883], ["C", 0.6667, 0.3333, 0.1883], ["C", 0.8333, 0.6667, 0.1883], ["C", 0.8333, 0.1667, 0.1883], ["Si", 1.0, 0.5, 0.2319], ["Si", 0.1667, 0.8333, 0.2319], ["Si", 0.0, 0.0, 0.2319], ["Si", 0.1667, 0.3333, 0.2319], ["Si", 0.3333, 0.6667, 0.2319], ["Si", 0.3333, 0.1667, 0.2319], ["Si", 0.5, 0.5, 0.2319], ["Si", 0.6667, 0.8333, 0.2319], ["Si", 0.5, 1.0, 0.2319], ["Si", 0.6667, 0.3333, 0.2319], ["Si", 0.8333, 0.6667, 0.2319], ["Si", 0.8333, 0.1667, 0.2319], ["C", 0.1667, 0.6667, 0.2465], ["C", 0.3333, 0.0, 0.2465], ["C", 0.1667, 0.1667, 0.2465], ["C", 0.3333, 0.5, 0.2465], ["C", 0.5, 0.8333, 0.2465], ["C", 0.5, 0.3333, 0.2465], ["C", 0.6667, 0.6667, 0.2465], ["C", 0.8333, 0.0, 0.2465], ["C", 0.6667, 0.1667, 0.2465], ["C", 0.8333, 0.5, 0.2465], ["C", 0.0, 0.8333, 0.2465], ["C", 0.0, 0.3333, 0.2465], ["H", 0.1667, 0.6667, 0.2711], ["H", 0.3333, 0.0, 0.2711], ["H", 0.1667, 0.1667, 0.2711], ["H", 0.3333, 0.5, 0.2711], ["H", 0.5, 0.8333, 0.2711], ["H", 0.5, 0.3333, 0.2711], ["H", 0.6667, 0.6667, 0.2711], ["H", 0.8333, 0.0, 0.2711], ["H", 0.6667, 0.1667, 0.2711], ["H", 0.8333, 0.5, 0.2711], ["H", 0.0, 0.8333, 0.2711], ["H", 0.0, 0.3333, 0.2711], ["O", 0.3827, 0.8447, 0.7297], ["Zr", 0.8399, 0.3976, 0.7041], ["O", 0.1709, 0.9924, 0.8416], ["O", 0.8827, 0.7362, 0.8736], ["O", 0.7419, 0.4119, 0.8992], ["O", 0.9945, 0.6326, 0.9121], ["O", 0.2211, 0.7225, 0.7775], ["Zr", 0.346, 0.0209, 0.937], ["O", 0.87, 0.9392, 0.902], ["Zr", 0.8236, 0.8815, 0.8532], ["O", 0.8322, 0.1868, 0.6678], ["O", 0.9803, 0.4935, 0.6698], ["O", 0.7131, 0.2236, 0.8008], ["O", 0.8429, 0.1928, 0.9618], ["Sc", 0.6149, 0.357, 0.802], ["Zr", 0.3314, 0.4841, 0.6969], ["O", 0.8287, 0.6805, 0.6688], ["Zr", 0.2525, 0.1616, 0.8151], ["O", 0.1583, 0.8648, 0.6704], ["O", 0.8863, 0.8809, 0.8096], ["Zr", 0.5548, 0.028, 0.8243], ["O", 0.431, 0.3625, 0.8208], ["O", 0.8418, 0.6594, 0.9587], ["Sc", 0.8717, 0.068, 0.6957], ["Zr", 0.8978, 0.5516, 0.8633], ["O", 0.9552, 0.3771, 0.8583], ["Zr", 0.3139, 0.3312, 0.9304], ["Zr", 0.8266, 0.469, 0.9411], ["O", 0.3662, 0.8436, 0.8332], ["O", 0.0999, 0.2086, 0.9095], ["O", 0.6952, 0.4399, 0.8432], ["Sc", 0.541, 0.3171, 0.8774], ["O", 0.3373, 0.8552, 0.9081], ["O", 0.1274, 0.692, 0.8602], ["O", 0.6243, 0.7306, 0.8517], ["O", 0.5079, 0.67, 0.7209], ["O", 0.3285, 0.17, 0.6689], ["Zr", 0.704, 0.113, 0.7551], ["O", 0.0928, 0.8802, 0.7646], ["O", 0.3707, 0.3472, 0.7201], ["O", 0.4966, 0.017, 0.9628], ["O", 0.017, 0.5093, 0.9625], ["O", 0.353, 0.6686, 0.6697], ["Zr", 0.6983, 0.6651, 0.7036], ["O", 0.1528, 0.3021, 0.9634], ["O", 0.7197, 0.8888, 0.9595], ["O", 0.7289, 0.531, 0.7795], ["O", 0.0718, 0.2037, 0.8399], ["O", 0.6838, 0.8448, 0.6703], ["O", 0.0075, 0.9839, 0.9616], ["Zr", 0.0809, 0.2984, 0.7553], ["Zr", 0.962, 0.8155, 0.919], ["O", 0.6409, 0.229, 0.7299], ["O", 0.41, 0.2071, 0.9124], ["Sc", 0.3162, 0.9452, 0.7618], ["O", 0.509, 0.5095, 0.6692], ["O", 0.6585, 0.3253, 0.6689], ["Zr", 0.4976, 0.2741, 0.7047], ["O", 0.2197, 0.4969, 0.9121], ["Zr", 0.1896, 0.6268, 0.8199], ["Zr", 0.2654, 0.9071, 0.8667], ["O", 0.1475, 0.1677, 0.7783], ["O", 0.3308, 0.6743, 0.9635], ["O", 0.0706, 0.3995, 0.7934], ["O", 0.6967, 0.9751, 0.7234], ["O", 0.4044, 0.1189, 0.7942], ["O", 0.1566, 0.9456, 0.9056], ["O", 0.6788, 0.4779, 0.7148], ["Zr", 0.4502, 0.5458, 0.8412], ["O", 0.5306, 0.9505, 0.7792], ["O", 0.1747, 0.8359, 0.9613], ["O", 0.6552, 0.3306, 0.9641], ["O", 0.8832, 0.1191, 0.7776], ["O", 0.4997, 0.0025, 0.6686], ["O", 0.8371, 0.7863, 0.7375], ["Zr", 0.3828, 0.6917, 0.7577], ["O", 0.2595, 0.5238, 0.8499], ["O", 0.174, 0.344, 0.6686], ["O", 0.9746, 0.5876, 0.8138], ["Sc", 0.126, 0.3558, 0.8772], ["O", 0.0019, 0.0151, 0.6677], ["O", 0.9098, 0.2628, 0.7268], ["Zr", 0.9221, 0.0848, 0.9383], ["Zr", 0.9366, 0.6463, 0.7716], ["O", 0.3325, 0.0766, 0.7253], ["O", 0.7427, 0.036, 0.8401], ["Zr", 0.2034, 0.6552, 0.9295], ["O", 0.4652, 0.4717, 0.9601], ["O", 0.4792, 0.1133, 0.8572], ["O", 0.3977, 0.6235, 0.7999], ["O", 0.95, 0.541, 0.7366], ["O", 0.4151, 0.4198, 0.8825], ["O", 0.2288, 0.4965, 0.7371], ["Sc", 0.5087, 0.8569, 0.6946], ["Zr", 0.9514, 0.9577, 0.7669], ["O", 0.0372, 0.0916, 0.725], ["Zr", 0.1633, 0.0183, 0.6972], ["Zr", 0.9167, 0.2361, 0.8223], ["O", 0.313, 0.1644, 0.9644]]}, "structure_after_r2scan": {"lattice_angstrom": [[9.228, 5.328, 0.0], [-9.228, 5.328, 0.0], [0.0, 0.0, 43.424]], "sites_fractional": [["Si", 0.9971, 0.4994, 0.6325], ["Si", 0.1646, 0.8368, 0.6325], ["Si", 0.9989, 0.0016, 0.6292], ["Si", 0.1656, 0.3338, 0.6307], ["Si", 0.3351, 0.6663, 0.632], ["Si", 0.3329, 0.1667, 0.6298], ["Si", 0.5023, 0.5024, 0.6308], ["Si", 0.6701, 0.8356, 0.6316], ["Si", 0.4998, 0.0006, 0.6316], ["Si", 0.6651, 0.3309, 0.631], ["Si", 0.8327, 0.6684, 0.6315], ["Si", 0.8321, 0.1716, 0.6306], ["C", 0.1665, 0.6683, 0.6191], ["C", 0.3327, 0.9999, 0.6168], ["C", 0.1669, 0.1678, 0.6161], ["C", 0.3339, 0.5002, 0.6167], ["C", 0.5011, 0.8336, 0.6174], ["C", 0.4999, 0.3342, 0.617], ["C", 0.6672, 0.6685, 0.6166], ["C", 0.8329, 0.0033, 0.6166], ["C", 0.665, 0.1666, 0.6161], ["C", 0.8318, 0.5004, 0.6174], ["C", 0.9987, 0.8337, 0.6165], ["C", 0.0004, 0.3358, 0.6166], ["Si", 0.1666, 0.667, 0.5741], ["Si", 0.3331, 0.9995, 0.5733], ["Si", 0.1668, 0.1669, 0.5728], ["Si", 0.3335, 0.5002, 0.5732], ["Si", 0.5003, 0.8332, 0.5736], ["Si", 0.5001, 0.3334, 0.5731], ["Si", 0.6666, 0.667, 0.5732], ["Si", 0.8328, 0.0004, 0.5731], ["Si", 0.6663, 0.1664, 0.573], ["Si", 0.833, 0.4999, 0.5736], ["Si", 0.9997, 0.833, 0.5732], ["Si", 0.0, 0.3339, 0.5733], ["C", 0.1667, 0.5, 0.5587], ["C", 0.3333, 0.8333, 0.5587], ["C", 0.1667, 1.0, 0.5587], ["C", 0.3333, 0.3333, 0.5587], ["C", 0.5, 0.6667, 0.5587], ["C", 0.5, 0.1667, 0.5587], ["C", 0.6667, 0.5, 0.5587], ["C", 0.8333, 0.8333, 0.5587], ["C", 0.6667, 1.0, 0.5587], ["C", 0.8333, 0.3333, 0.5587], ["C", 0.0, 0.6667, 0.5587], ["C", 0.0, 0.1667, 0.5587], ["Si", 0.1667, 0.5, 0.5151], ["Si", 0.3333, 0.8333, 0.5151], ["Si", 0.1667, 1.0, 0.5151], ["Si", 0.3333, 0.3333, 0.5151], ["Si", 0.5, 0.6667, 0.5151], ["Si", 0.5, 0.1667, 0.5151], ["Si", 0.6667, 0.5, 0.5151], ["Si", 0.8333, 0.8333, 0.5151], ["Si", 0.6667, 1.0, 0.5151], ["Si", 0.8333, 0.3333, 0.5151], ["Si", 0.0, 0.6667, 0.5151], ["Si", 0.0, 0.1667, 0.5151], ["C", 0.1667, 0.6667, 0.5006], ["C", 0.3333, 0.0, 0.5006], ["C", 0.1667, 0.1667, 0.5006], ["C", 0.3333, 0.5, 0.5006], ["C", 0.5, 0.8333, 0.5006], ["C", 0.5, 0.3333, 0.5006], ["C", 0.6667, 0.6667, 0.5006], ["C", 0.8333, 0.0, 0.5006], ["C", 0.6667, 0.1667, 0.5006], ["C", 0.8333, 0.5, 0.5006], ["C", 0.0, 0.8333, 0.5006], ["C", 0.0, 0.3333, 0.5006], ["Si", 0.1667, 0.6667, 0.4571], ["Si", 0.3333, 0.0, 0.4571], ["Si", 0.1667, 0.1667, 0.4571], ["Si", 0.3333, 0.5, 0.4571], ["Si", 0.5, 0.8333, 0.4571], ["Si", 0.5, 0.3333, 0.4571], ["Si", 0.6667, 0.6667, 0.4571], ["Si", 0.8333, 0.0, 0.4571], ["Si", 0.6667, 0.1667, 0.4571], ["Si", 0.8333, 0.5, 0.4571], ["Si", 0.0, 0.8333, 0.4571], ["Si", 0.0, 0.3333, 0.4571], ["C", 1.0, 0.5, 0.4428], ["C", 0.1667, 0.8333, 0.4428], ["C", 0.0, 0.0, 0.4428], ["C", 0.1667, 0.3333, 0.4428], ["C", 0.3333, 0.6667, 0.4428], ["C", 0.3333, 0.1667, 0.4428], ["C", 0.5, 0.5, 0.4428], ["C", 0.6667, 0.8333, 0.4428], ["C", 0.5, 1.0, 0.4428], ["C", 0.6667, 0.3333, 0.4428], ["C", 0.8333, 0.6667, 0.4428], ["C", 0.8333, 0.1667, 0.4428], ["Si", 1.0, 0.5, 0.3992], ["Si", 0.1667, 0.8333, 0.3992], ["Si", 0.0, 0.0, 0.3992], ["Si", 0.1667, 0.3333, 0.3992], ["Si", 0.3333, 0.6667, 0.3992], ["Si", 0.3333, 0.1667, 0.3992], ["Si", 0.5, 0.5, 0.3992], ["Si", 0.6667, 0.8333, 0.3992], ["Si", 0.5, 1.0, 0.3992], ["Si", 0.6667, 0.3333, 0.3992], ["Si", 0.8333, 0.6667, 0.3992], ["Si", 0.8333, 0.1667, 0.3992], ["C", 0.1667, 0.6667, 0.3846], ["C", 0.3333, 0.0, 0.3846], ["C", 0.1667, 0.1667, 0.3846], ["C", 0.3333, 0.5, 0.3846], ["C", 0.5, 0.8333, 0.3846], ["C", 0.5, 0.3333, 0.3846], ["C", 0.6667, 0.6667, 0.3846], ["C", 0.8333, 0.0, 0.3846], ["C", 0.6667, 0.1667, 0.3846], ["C", 0.8333, 0.5, 0.3846], ["C", 0.0, 0.8333, 0.3846], ["C", 0.0, 0.3333, 0.3846], ["H", 0.1667, 0.6667, 0.36], ["H", 0.3333, 0.0, 0.36], ["H", 0.1667, 0.1667, 0.36], ["H", 0.3333, 0.5, 0.36], ["H", 0.5, 0.8333, 0.36], ["H", 0.5, 0.3333, 0.36], ["H", 0.6667, 0.6667, 0.36], ["H", 0.8333, 0.0, 0.36], ["H", 0.6667, 0.1667, 0.36], ["H", 0.8333, 0.5, 0.36], ["H", 0.0, 0.8333, 0.36], ["H", 0.0, 0.3333, 0.36], ["Si", 0.006, 0.4991, 0.0013], ["Si", 0.1662, 0.83, 0.9998], ["Si", 0.0012, 0.9958, 0.0005], ["Si", 0.1669, 0.3304, 0.001], ["Si", 0.3359, 0.6668, 0.0008], ["Si", 0.3281, 0.164, 0.0018], ["Si", 0.4936, 0.4943, 0.9975], ["Si", 0.6736, 0.841, 0.9963], ["Si", 0.4999, 0.9996, 0.0], ["Si", 0.6598, 0.3273, 0.0017], ["Si", 0.8323, 0.663, 0.998], ["Si", 0.8345, 0.1703, 0.9997], ["C", 0.1684, 0.6668, 0.015], ["C", 0.3315, 0.9976, 0.0146], ["C", 0.1634, 0.1626, 0.0158], ["C", 0.3336, 0.4991, 0.0146], ["C", 0.5043, 0.8344, 0.0133], ["C", 0.4964, 0.3318, 0.0148], ["C", 0.6654, 0.6656, 0.0106], ["C", 0.8369, 0.0028, 0.0139], ["C", 0.6663, 0.1647, 0.0148], ["C", 0.8335, 0.4977, 0.0134], ["C", 0.998, 0.828, 0.0136], ["C", 0.0011, 0.3328, 0.015], ["Si", 0.167, 0.6668, 0.0582], ["Si", 0.3328, 0.9993, 0.058], ["Si", 0.1655, 0.1657, 0.0585], ["Si", 0.3338, 0.4998, 0.0578], ["Si", 0.5016, 0.8337, 0.0573], ["Si", 0.4989, 0.3333, 0.058], ["Si", 0.6661, 0.6665, 0.0564], ["Si", 0.834, 0.0008, 0.0575], ["Si", 0.6666, 0.1658, 0.0581], ["Si", 0.8335, 0.5, 0.0577], ["Si", 0.9993, 0.8321, 0.0577], ["Si", 0.0001, 0.333, 0.0582], ["C", 0.1667, 0.5, 0.0724], ["C", 0.3333, 0.8333, 0.0724], ["C", 0.1667, 1.0, 0.0724], ["C", 0.3333, 0.3333, 0.0724], ["C", 0.5, 0.6667, 0.0724], ["C", 0.5, 0.1667, 0.0724], ["C", 0.6667, 0.5, 0.0724], ["C", 0.8333, 0.8333, 0.0724], ["C", 0.6667, 1.0, 0.0724], ["C", 0.8333, 0.3333, 0.0724], ["C", 0.0, 0.6667, 0.0724], ["C", 0.0, 0.1667, 0.0724], ["Si", 0.1667, 0.5, 0.116], ["Si", 0.3333, 0.8333, 0.116], ["Si", 0.1667, 1.0, 0.116], ["Si", 0.3333, 0.3333, 0.116], ["Si", 0.5, 0.6667, 0.116], ["Si", 0.5, 0.1667, 0.116], ["Si", 0.6667, 0.5, 0.116], ["Si", 0.8333, 0.8333, 0.116], ["Si", 0.6667, 1.0, 0.116], ["Si", 0.8333, 0.3333, 0.116], ["Si", 0.0, 0.6667, 0.116], ["Si", 0.0, 0.1667, 0.116], ["C", 0.1667, 0.6667, 0.1305], ["C", 0.3333, 0.0, 0.1305], ["C", 0.1667, 0.1667, 0.1305], ["C", 0.3333, 0.5, 0.1305], ["C", 0.5, 0.8333, 0.1305], ["C", 0.5, 0.3333, 0.1305], ["C", 0.6667, 0.6667, 0.1305], ["C", 0.8333, 0.0, 0.1305], ["C", 0.6667, 0.1667, 0.1305], ["C", 0.8333, 0.5, 0.1305], ["C", 0.0, 0.8333, 0.1305], ["C", 0.0, 0.3333, 0.1305], ["Si", 0.1667, 0.6667, 0.174], ["Si", 0.3333, 0.0, 0.174], ["Si", 0.1667, 0.1667, 0.174], ["Si", 0.3333, 0.5, 0.174], ["Si", 0.5, 0.8333, 0.174], ["Si", 0.5, 0.3333, 0.174], ["Si", 0.6667, 0.6667, 0.174], ["Si", 0.8333, 0.0, 0.174], ["Si", 0.6667, 0.1667, 0.174], ["Si", 0.8333, 0.5, 0.174], ["Si", 0.0, 0.8333, 0.174], ["Si", 0.0, 0.3333, 0.174], ["C", 1.0, 0.5, 0.1883], ["C", 0.1667, 0.8333, 0.1883], ["C", 0.0, 0.0, 0.1883], ["C", 0.1667, 0.3333, 0.1883], ["C", 0.3333, 0.6667, 0.1883], ["C", 0.3333, 0.1667, 0.1883], ["C", 0.5, 0.5, 0.1883], ["C", 0.6667, 0.8333, 0.1883], ["C", 0.5, 1.0, 0.1883], ["C", 0.6667, 0.3333, 0.1883], ["C", 0.8333, 0.6667, 0.1883], ["C", 0.8333, 0.1667, 0.1883], ["Si", 1.0, 0.5, 0.2319], ["Si", 0.1667, 0.8333, 0.2319], ["Si", 0.0, 0.0, 0.2319], ["Si", 0.1667, 0.3333, 0.2319], ["Si", 0.3333, 0.6667, 0.2319], ["Si", 0.3333, 0.1667, 0.2319], ["Si", 0.5, 0.5, 0.2319], ["Si", 0.6667, 0.8333, 0.2319], ["Si", 0.5, 1.0, 0.2319], ["Si", 0.6667, 0.3333, 0.2319], ["Si", 0.8333, 0.6667, 0.2319], ["Si", 0.8333, 0.1667, 0.2319], ["C", 0.1667, 0.6667, 0.2465], ["C", 0.3333, 0.0, 0.2465], ["C", 0.1667, 0.1667, 0.2465], ["C", 0.3333, 0.5, 0.2465], ["C", 0.5, 0.8333, 0.2465], ["C", 0.5, 0.3333, 0.2465], ["C", 0.6667, 0.6667, 0.2465], ["C", 0.8333, 0.0, 0.2465], ["C", 0.6667, 0.1667, 0.2465], ["C", 0.8333, 0.5, 0.2465], ["C", 0.0, 0.8333, 0.2465], ["C", 0.0, 0.3333, 0.2465], ["H", 0.1667, 0.6667, 0.2711], ["H", 0.3333, 0.0, 0.2711], ["H", 0.1667, 0.1667, 0.2711], ["H", 0.3333, 0.5, 0.2711], ["H", 0.5, 0.8333, 0.2711], ["H", 0.5, 0.3333, 0.2711], ["H", 0.6667, 0.6667, 0.2711], ["H", 0.8333, 0.0, 0.2711], ["H", 0.6667, 0.1667, 0.2711], ["H", 0.8333, 0.5, 0.2711], ["H", 0.0, 0.8333, 0.2711], ["H", 0.0, 0.3333, 0.2711], ["O", 0.3829, 0.8301, 0.7301], ["Zr", 0.8383, 0.3762, 0.703], ["O", 0.1627, 0.9621, 0.8415], ["O", 0.8787, 0.7129, 0.8731], ["O", 0.7377, 0.3932, 0.8992], ["O", 0.9926, 0.6164, 0.9119], ["O", 0.2255, 0.7034, 0.7779], ["Zr", 0.3393, 0.0075, 0.9368], ["O", 0.8573, 0.9108, 0.9013], ["Zr", 0.8139, 0.8525, 0.8529], ["O", 0.8311, 0.1818, 0.6684], ["O", 0.979, 0.4872, 0.6699], ["O", 0.7049, 0.1935, 0.8012], ["O", 0.8416, 0.1837, 0.9615], ["Sc", 0.6017, 0.321, 0.8028], ["Zr", 0.3285, 0.4731, 0.697], ["O", 0.8267, 0.6745, 0.6691], ["Zr", 0.2428, 0.1305, 0.8151], ["O", 0.1567, 0.8576, 0.67], ["O", 0.8779, 0.8573, 0.8091], ["Zr", 0.5499, 0.9963, 0.8248], ["O", 0.4213, 0.3268, 0.8231], ["O", 0.8407, 0.6506, 0.9586], ["Sc", 0.8664, 0.0537, 0.6951], ["Zr", 0.8912, 0.5275, 0.8627], ["O", 0.9474, 0.3509, 0.8584], ["Zr", 0.3097, 0.3222, 0.9319], ["Zr", 0.8238, 0.4564, 0.9408], ["O", 0.3619, 0.8148, 0.8336], ["O", 0.0844, 0.1909, 0.9118], ["O", 0.6896, 0.4124, 0.843], ["Sc", 0.5328, 0.2937, 0.8772], ["O", 0.3308, 0.8382, 0.9084], ["O", 0.1216, 0.6653, 0.8597], ["O", 0.6161, 0.7005, 0.8513], ["O", 0.5068, 0.6559, 0.7208], ["O", 0.3292, 0.1632, 0.6684], ["Zr", 0.7009, 0.0921, 0.7555], ["O", 0.0853, 0.856, 0.7662], ["O", 0.364, 0.3276, 0.7183], ["O", 0.4915, 0.0087, 0.9627], ["O", 0.0147, 0.5018, 0.9627], ["O", 0.3507, 0.6605, 0.6698], ["Zr", 0.6934, 0.6464, 0.7038], ["O", 0.1683, 0.3171, 0.9642], ["O", 0.7087, 0.8781, 0.9598], ["O", 0.7101, 0.4937, 0.7796], ["O", 0.0654, 0.178, 0.8405], ["O", 0.6838, 0.8431, 0.67], ["O", 0.9993, 0.9797, 0.9616], ["Zr", 0.08, 0.2801, 0.7555], ["Zr", 0.961, 0.798, 0.9182], ["O", 0.6389, 0.2079, 0.7293], ["O", 0.4076, 0.1908, 0.9125], ["Sc", 0.3032, 0.9203, 0.761], ["O", 0.509, 0.5068, 0.6691], ["O", 0.6567, 0.3158, 0.6689], ["Zr", 0.4961, 0.2553, 0.7047], ["O", 0.2181, 0.4825, 0.9116], ["Zr", 0.1797, 0.5981, 0.8191], ["Zr", 0.2612, 0.88, 0.8663], ["O", 0.1435, 0.1473, 0.7782], ["O", 0.3301, 0.6685, 0.9636], ["O", 0.0634, 0.3759, 0.7938], ["O", 0.6956, 0.9551, 0.7239], ["O", 0.3959, 0.0883, 0.7938], ["O", 0.1528, 0.9301, 0.9046], ["O", 0.6724, 0.46, 0.7149], ["Zr", 0.4402, 0.5169, 0.841], ["O", 0.5351, 0.919, 0.7798], ["O", 0.1673, 0.8283, 0.9614], ["O", 0.6536, 0.325, 0.9642], ["O", 0.8805, 0.098, 0.7777], ["O", 0.4986, 0.9958, 0.669], ["O", 0.8271, 0.7518, 0.7405], ["Zr", 0.3908, 0.6802, 0.7591], ["O", 0.2498, 0.496, 0.849], ["O", 0.1721, 0.3374, 0.6685], ["O", 0.9668, 0.5666, 0.813], ["Sc", 0.1186, 0.3317, 0.8779], ["O", 0.0018, 0.0113, 0.6671], ["O", 0.9079, 0.2424, 0.7268], ["Zr", 0.8925, 0.0526, 0.9372], ["Zr", 0.9154, 0.6188, 0.771], ["O", 0.3262, 0.0585, 0.7249], ["O", 0.7384, 0.0098, 0.8411], ["Zr", 0.1999, 0.638, 0.9297], ["O", 0.4675, 0.4664, 0.9601], ["O", 0.4732, 0.0863, 0.8567], ["O", 0.3957, 0.5939, 0.7996], ["O", 0.9395, 0.5146, 0.7372], ["O", 0.4058, 0.3981, 0.8828], ["O", 0.2304, 0.4787, 0.7381], ["Sc", 0.5057, 0.846, 0.6944], ["Zr", 0.945, 0.9343, 0.7667], ["O", 0.0271, 0.0651, 0.7249], ["Zr", 0.1632, 0.013, 0.696], ["Zr", 0.9108, 0.2091, 0.8228], ["O", 0.3084, 0.1558, 0.9641]]}, "definitions": "The barrier for holes is the channel's valence edge less the insulator's, and that for electrons is the insulator's conduction edge less the channel's. By our own rule, the glass's valence edge passes over one filled level for every 20 anions, which in oxides usually puts it 0.2 to 0.7 eV under the highest, and with nitrogen can put it further. Its conduction edge passes over up to as many empty levels that are spread over fewer than ten atoms.", "run_times": ["r²SCAN and HSE06 on the channel's crystal (8 atoms): 8 s on 16 vCPUs (Intel Xeon).", "melt, quench and vibrations of the glass with PET-MAD, 6 runs (87 atoms): 1,671 to 1,768 s each on 4 vCPUs (AMD EPYC).", "r²SCAN relaxation of the glass in the DFT code, 6 runs (87 atoms): 64 to 250 s each on 16 vCPUs (AMD EPYC, Intel Xeon).", "levels of the glass in the DFT code, once with HSE06 and twice with dielectric-dependent PBE0, 6 runs (87 atoms): 143 to 413 s each on 16 vCPUs (AMD EPYC).", "melt and quench of the insulator on the channel with PET-MAD, 10 runs (267 atoms): 776 to 1,141 s each on 16 vCPUs (AMD EPYC, Intel Xeon).", "r²SCAN relaxation of the stack in the DFT code, 10 runs (363 atoms): 185 to 467 s each on 16 vCPUs (AMD EPYC, Intel Xeon)."]}